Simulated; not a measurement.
{"formula": "RbCuScBr6", "space_group": "P1", "property": "magnetic ground state among collinear orders", "method": {"name": "r²SCAN+U+rVV10 (U = 3 eV on Cu)", "program": "dft", "known_error": "It can choose the wrong order, or give one to a crystal that really has none, and on three antiferromagnets of divalent Cu in our tests, r²SCAN with a U made the strongest coupling 1.3 to 1.9 times the measured one. Its competing phases and elements may have used any of our builds. Put on one zero, their energies agreed within 0.13 meV per atom in nine of ten, but about one magnetic run in fifty ended in another state."}, "notes": ["The moments are spins alone, and a site's is that within a sphere whose radius is about 0.4 of its atom's shortest bond.", "A label such as Br1 counts that element's sites, in the structure's order.", "In our tests on five chlorides and bromides, the gap in r²SCAN with a U was up to 1.5 eV too narrow."], "caution": "Some of these results are doubtful; see the notes after them.", "structure": {"cell": {"a": 6.59, "b": 6.628, "c": 6.997, "alpha": 94.31, "beta": 98.53, "gamma": 109.21}, "sites": [["Rb", "1a", 0, 0, 0], ["Cu", "1a", 0.8088, 0.3201, 0.438], ["Sc", "1a", 0.4216, 0.6206, 0.5085], ["Br", "1a", 0.0679, 0.5772, 0.249], ["Br", "1a", 0.1349, 0.2865, 0.629], ["Br", "1a", 0.4253, 0.8957, 0.7799], ["Br", "1a", 0.4967, 0.3559, 0.2291], ["Br", "1a", 0.6695, 0.9236, 0.3312], ["Br", "1a", 0.7311, 0.5169, 0.7204]], "relaxed_in": "r²SCAN+U+rVV10 (U = 3 eV on Cu)", "starting_structure": "a calculated one from the Alexandria database"}, "values": {"magnetic_order": "antiferromagnetic", "kind_of_order_is_decided_in_this_method": true, "net_moment_μB_per_formula_unit": 0.0, "site_moments_μB": {"Cu": [0.48, -0.48], "Br1": [0.04, -0.04], "Br2": [0.1, -0.1], "Br4": [0.11, -0.11], "Br5": [0.06, -0.06], "Br6": [0.04, -0.04]}, "list_of_orders": [{"order": "the ground state's order (spins opposed in all of the Cu–Cu pairs at 6.59 Å, none at 6.63 Å and none at 7.00 Å)", "energy_meV_per_magnetic_atom": -1.8}, {"order": "spins opposed in all of the Cu–Cu pairs at 6.59 Å, none at 6.63 Å and all at 7.00 Å", "energy_meV_per_magnetic_atom": -1.5}, {"order": "spins opposed in all of the Cu–Cu pairs at 6.59 Å, all at 6.63 Å and none at 7.00 Å", "energy_meV_per_magnetic_atom": -1.1}, {"order": "spins opposed in all of the Cu–Cu pairs at 6.59 Å, all at 6.63 Å and all at 7.00 Å", "energy_meV_per_magnetic_atom": -0.8}, {"order": "parallel spins", "energy_meV_per_magnetic_atom": 0}]}, "ground_state": {"method": "r²SCAN+U+rVV10", "program": "dft", "energy_above_hull_meV_per_atom": 51}, "notes_on_the_results": {"notes": ["By their coarse meshes of k-points, the list's energies can be several meV off.", "The crystal's relaxation moved far from the starting structure.", "Spins are opposed in all of the Cu–Cu pairs at 6.59 Å and in none at 6.63 Å. The spins form alternating (100) layers, 6.1 Å apart. With its spins parallel, the net moment is 1.00 μB per formula unit, which counts the spin outside the spheres too.", "This is the lowest state found from 13 collinear starts. The list's distances and energies, per Cu, are from rougher runs with fewer k-points, on the structure relaxed from parallel spins. With the full k-points, and relaxed only where that promised a gain, this state lies 1.8 meV per Cu below parallel spins. Relaxing this order promised next to no gain, so its structure is the one to which the parallel start relaxed. The list leaves out further states, from −0.2 up.", "The electrons with a U may settle in several states, and this is the lowest that a search found in this cell."]}}